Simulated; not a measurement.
{"formula": "La3Mg2Au3Al", "space_group": "Amm2", "property": "optical response and colour of a metal", "method": {"name": "r²SCAN", "program": "dft", "known_error": "In our tests on 21 metals, its reflectance near 633 nm missed the measured one by 4 percentage points in the median, but by 19 to 28 in copper, TiN and AuAl₂, and in an earlier test by 38 in VN."}, "notes": ["The spectrum is that of independent particles, without local fields or spin–orbit coupling. The free electrons' damping isn't calculated, but taken as 0.1 eV. The transitions between bands are smeared by 0.1 eV, and their lifetimes, which would smooth peaks and dips, are left out.", "A reflectance is a flat surface's at normal incidence, and the colour is that of its mirror reflection in daylight. They and ε are means over polarisations. The film is free-standing and has that mean ε, and the sunlight is AM1.5G. The sphere is far smaller than the wavelength, and a value for a range is a mean over photon energy.", "r²SCAN puts the filled d bands of Au too high, so any transitions from them begin too low, in a true metal by some tenths of an eV. r²SCAN misplaces the f levels of La, so the transitions from or to them are unreliable.", "The lowest plasmon is taken as the first energy at which ε₁ rises through zero with an ε₂ under 2, or under 5 if that zero is sharp. The strongest peak of energy loss can lie far higher. Over 8 eV ε₁ often grazes zero, so the plasmon can be many eV wide, and another zero could have counted. Its energy hasn't been tested against measurement."], "structure": {"cell": {"a": 4.201, "b": 13.67, "c": 7.746}, "sites": [["La", "2a", 0, 0, 0], ["La", "4d", 0, 0.206, 0.3622], ["Mg", "4e", 0.5, 0.116, 0.6885], ["Au", "2a", 0, 0, 0.5591], ["Au", "4e", 0.5, 0.1653, 0.0704], ["Al", "2b", 0.5, 0, 0.3401]], "relaxed_in": "r²SCAN", "starting_structure": "a guess, made by putting other elements into another crystal's structure, and relaxing or resizing it with learned potentials"}, "values": {"unscreened_plasma_energy_of_free_electrons_eV": 3.18, "least_unscreened_plasma_energy_over_polarisations_eV": 2.41, "polarisation_of_plasmon_and_onset": "along a", "lowest_plasmon_eV": 11.56, "interband_onset_eV": null, "reflectance_percent": {"450 nm": 55, "550 nm": 61, "633 nm": 61, "650 nm": 61}, "permittivity_at_633_nm": {"ε1": -6.1, "ε2": 20}, "interband_ε2": {"0.5 eV": 66, "0.75 eV": 46, "1 eV": 33, "1.25 eV": 30, "1.5 eV": 25, "2 eV": 20, "3 eV": 8.6, "5 eV": 6.7}, "plasmonic_quality_−ε1/ε2_at_633_nm": 0.31, "colour_CIELAB": {"L*": 82, "a*": -1, "b*": 6, "C*": 6}, "sunlight_absorbed_by_an_opaque_piece_percent": 39, "daylight_through_a_10_nm_film_percent": 27, "width_of_hyperbolic_range_eV": 0.0, "absorption_of_a_small_sphere_in_water_um2_per_um3": {"400 to 700 nm": 22, "700 to 1350 nm": 5.2}, "mean_interband_ε2_from_800_to_2500_nm": 38}, "ground_state": {"method": "r²SCAN", "program": "dft", "energy_above_hull_meV_per_atom": 6, "magnetic_order": "none"}, "notes_on_the_results": {"notes": ["The free electrons' plasma energy is 3.18 eV (4.2 along a, 2.4 along b and 2.6 along c). The plasmon is given for light polarised along a, where the crystal conducts best. That polarisation's ε₁ first rises through zero at 4.07 eV, but with an ε₂ of 5.7 that is too damped to count as a plasmon. The lowest zero that is sharp, or has little loss, is the plasmon at 11.56 eV.", "Up to 8 eV, the mean ε₂ of the transitions between bands has a local peak of 7.2 at 5.3 eV. For light polarised along a, the ε₂ of the transitions between bands is already over 1 at 0.3 eV, the lowest energy that is looked at, so no onset is given. A clear window, in which it stays under 1 just above the plasmon, is looked for only where the plasmon lies under 5 eV.", "Between 0.5 and 5 eV, a small sphere of it in water absorbs with its most prominent peak at 3.97 eV, where its cross-section for each volume is 72 μm² per μm³ and ε is −2.1 + 4.8i for the polarisation that absorbs most. The sphere's plasmon needs ε₁ near −3.5 and a small ε₂.", "From 4.07 eV to 5.33 eV, ε₁ is negative for one polarisation and positive for another, and that is the widest of several such stretches. But to count as hyperbolic it has to be larger in size than ε₂ in both, and no such range is 0.05 eV wide. Within that stretch it comes nearest at 4.76 eV, where ε is 2.1 + 9.1i along a, 0.31 + 4.9i along b and −1.1 + 5.7i along c."]}, "run_times": {"this_property": ["r²SCAN single point with independent-particle optics (9 atoms, 300 k-points, 157 bands, k·p interpolation between the k-points): 3.2 min on 4 vCPUs (AMD EPYC)."]}}